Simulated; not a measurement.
{"formula": "Ca2RuNbO6", "space_group": "P2_1/m", "property": "lattice thermal conductivity", "of": {"temperature_K": 300}, "method": {"name": "harmonic phonons by finite displacements in r²SCAN", "program": "The DFT code for the forces and phonopy 4.13 for the interpolation, with our own scripts for the force constants and sums"}, "notes": ["The electrons are smeared by 0.15 eV, which weakens any anomaly that comes from the Fermi surface.", "The k-points can move a metal's low modes far: in our tests a denser mesh raised one by half in one metal, and made a large imaginary one real in another.", "The spectrum is that of this magnetic state, and weak moments that the real metal lacks could hide an instability.", "r²SCAN can invent an imaginary mode in a magnetic metal: in our test it gave a stable ferromagnet (hcp Co) a large one, in two programs.", "Wavevectors q are in the reciprocal axes of the conventional cell.", "The remaining notes are on the crystal's structure and ground state.", "Without a U, r²SCAN can turn an insulating oxide or halide with moments into a metal.", "r²SCAN can give a metal moments that are too large, or that the real one lacks, and can choose the wrong order."], "caution": "Some of these results are doubtful; see the notes after them.", "values": {"conductivity_W_per_m_K": null}, "structure": {"cell": {"a": 5.416, "b": 7.726, "c": 5.629, "beta": 89.99}, "sites": [["Ca", "2e", 0.0122, 0.25, 0.4338], ["Ca", "2e", 0.4811, 0.25, 0.9521], ["Ru", "2a", 0, 0, 0], ["Nb", "2d", 0.5, 0, 0.5], ["O", "2e", 0.5943, 0.25, 0.5295], ["O", "2e", 0.904, 0.25, 0.0256], ["O", "4f", 0.2072, 0.0467, 0.6983], ["O", "4f", 0.3037, 0.0488, 0.2131]], "relaxed_in": "r²SCAN", "starting_structure": "a calculated one from the Open Quantum Materials Database"}, "ground_state": {"method": "r²SCAN", "program": "dft", "energy_above_hull_meV_per_atom": 28, "magnetic_order": "ferromagnetic", "kind_of_order_is_decided_in_this_method": false}, "notes_on_the_results": {"notes": ["No conductivity was calculated, since the Boltzmann equation needs every phonon to be real.", "Harmonic force constants are symmetric, but those from this crystal's frozen waves depart from that by up to 0.9 eV/Å², where under 0.01 is usual. So the waves' forces are unsound, perhaps because the electrons didn't keep one state as the atoms moved, and they don't show whether the crystal would distort. None of the spectrum's numbers counts as a value.", "The imaginary modes weren't calculated again with more k-points, although too few can make one where the bands are steep.", "There are imaginary modes at 2 of the 8 wavevectors that were calculated. The lowest calculated mode is 580i cm⁻¹ at q = (1/2, 0, 0). It has 83% of its kinetic energy on O and 16% on Nb. O moves furthest.", "The remaining notes are on the crystal's structure and ground state.", "The magnetic order is undecided, since the lowest states are too close to rank with confidence.", "The ground state leaves out spin–orbit coupling, which is strong on Ru, and can change or remove the moments, and with them the order and any gap."], "on_the_method": {"known_error": "This calculation's forces are unsound, so the errors that the method had in our tests don't apply to it."}}, "run_times": {"this_property": ["r²SCAN single point, 155 runs (spin-polarised): from 23 s (20 atoms, 192 k-points) to 5.8 min (40 atoms, 96 k-points) on 16 vCPUs, summing to 7.3 h.", "phonopy, phonon spectrum and thermal properties from given force constants (20 atoms): 2 s on 4 vCPUs (AMD EPYC).", "phonopy, phonon density of states from given force constants (20 atoms): 2 s on 4 vCPUs (AMD EPYC).", "Together these used 116 vCPU-hours."]}}